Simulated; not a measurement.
{"formula": "CaNi4Zn", "space_group": "P-6m2", "property": "magnetic ground state among collinear orders", "method": {"name": "r²SCAN", "program": "dft", "known_error": "On metals of V to Ni other than oxides and halides in our tests, it told rightly whether a magnet has a net moment or is an antiferromagnet in 82 of 96, made strong magnets' net moments 14% too large on average, and gave moments to 13 of 22 that have no magnetic order. Its competing phases and elements may have used any of our builds. Put on one zero, their energies agreed within 0.13 meV per atom in nine of ten, but about one magnetic run in fifty ended in another state."}, "notes": ["The moments are spins alone, and a site's is that within a sphere whose radius is about 0.4 of its atom's shortest bond.", "A label such as Ni1 counts that element's sites, in the structure's order.", "Moments that are too large can reverse the polarisation's sign, as they do in iron.", "In our tests r²SCAN made most magnetic metals' net moments too large, a few by over half. A weak moment can be several times too large, and even a large one may not be real."], "caution": "Some of these results are doubtful; see the notes after them.", "values": {"magnetic_order": "ferromagnetic", "kind_of_order_is_decided_in_this_method": true, "net_moment_μB_per_formula_unit": 1.17, "magnetisation_T": 0.16, "site_moments_μB": {"Ca": -0.03, "Ni1": 0.43, "Ni2": 0.34}, "spin_polarisation_at_fermi_level_percent": -62, "list_of_orders": [{"order": "parallel spins", "energy_meV_per_magnetic_atom": 0}, {"order": "spins opposed in half of the Ni1–Ni2 pairs at 4.28 Å (0.2 μB on only 3/4 of the Ni)", "energy_meV_per_magnetic_atom": 9.5}, {"order": "no moments", "energy_meV_per_magnetic_atom": 9.8}]}, "structure": {"cell": {"a": 4.966, "c": 3.898}, "sites": [["Ca", "1a", 0, 0, 0], ["Ni", "1c", "1/3", "2/3", 0], ["Ni", "3k", 0.498, 0.502, 0.5], ["Zn", "1e", "2/3", "1/3", 0]], "relaxed_in": "r²SCAN", "starting_structure": "a calculated one, made by putting other elements into a structure from the Materials Project or the Crystallography Open Database and relaxing it with the learned potential PET-OMat"}, "ground_state": {"method": "r²SCAN", "program": "dft", "energy_above_hull_meV_per_atom": 0}, "notes_on_the_results": {"notes": ["By their coarse meshes of k-points, the list's energies can be several meV off.", "The polarisation is averaged over about 0.1 eV, and is negative since it favours the minority spin.", "DFT often gives a metal weak moments that the real one lacks, so this one's may not be real.", "This is the lowest state found from 11 collinear starts. The list's distances and energies, per Ni, are from rougher runs with fewer k-points, on the structure relaxed from parallel spins. With the two compared states relaxed and with the full k-points, the best other state lies 8.2 meV per Ni higher."]}}